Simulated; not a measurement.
{"formula": "Hf3O3N2", "space_group": "Cm", "property": "point defect", "of": {"defect": "N on O's site", "site": ["O", "2a", 0.1689, 0, 0.866]}, "method": {"name": "HSE06 supercell at one k-point, with the atoms held where r²SCAN left them after a search in PBEsol, and corrected for its size", "program": "VASP 6.6.1, with our DFT code for the band gap and the permittivities, and pydefect 0.10.1 for the correction", "known_error": "This sort of defect wasn't checked systematically, but donors' levels deeper than 0.1 eV were 0.3 eV from measured ones on average, and anion vacancies' 0.5 eV; it binds localised holes less deeply than our study in r²SCAN, by up to 2 eV in the widest gaps."}, "notes": ["Only the nearest neighbours are listed, so longer bonds may be left out.", "The remaining notes are on the crystal's structure and ground state.", "The gap in r²SCAN is typically 20 to 30% too narrow, by our tests."], "caution": "Some of these results are doubtful; see the notes after them.", "structure": {"cell": {"a": 10.465, "b": 4.037, "c": 10.541, "beta": 90.37}, "sites": [["Hf", "2a", 0, 0, 0], ["Hf", "2a", 0.0023, 0, 0.378], ["Hf", "2a", 0.0527, 0, 0.6809], ["Hf", "2a", 0.6686, 0, 0.1891], ["Hf", "2a", 0.7135, 0, 0.5004], ["Hf", "2a", 0.7164, 0, 0.8716], ["O", "2a", 0.1076, 0, 0.1846], ["O", "2a", 0.1689, 0, 0.866], ["O", "2a", 0.8147, 0, 0.3211], ["O", "2a", 0.8191, 0, 0.0563], ["O", "2a", 0.9043, 0, 0.5531], ["O", "2a", 0.9083, 0, 0.8248], ["N", "2a", 0.1591, 0, 0.5114], ["N", "2a", 0.5565, 0, 0.3553], ["N", "2a", 0.5621, 0, 0.0102], ["N", "2a", 0.6225, 0, 0.6931]], "relaxed_in": "r²SCAN", "starting_structure": "a calculated one from the Alexandria database"}, "values": {"host_band_gap_eV": 4.43, "stable_charges": [0, -1], "further_charges_may_be_stable": true, "transition_levels": [{"charges": "0/-1", "above_valence_band_eV": null, "below_conduction_band_eV": null}]}, "ground_state": {"method": "r²SCAN", "program": "our DFT code", "energy_above_hull_meV_per_atom": 20, "magnetic_order": "none"}, "notes_on_the_results": {"notes": ["Charges from +1 to −1 were calculated, in a supercell of 80 atoms whose images lie 10.5 Å apart. There, at one mean-value k-point, away from Γ, VASP relaxed nine defect structures with PBEsol, and then, with r²SCAN, the best at each charge that the defect held. A relaxation stops, often at its first step in the second functional, once it is predicted to gain under 4 meV more in the first or 8 meV in the second, and that gain is counted. One that runs out of steps may have up to 50 meV left. The size correction (after Kumagai and Oba) uses a static permittivity of 12 to 22 by axis. Of three sites it is on the one that is lowest at a charge of −1, by 0.62 and 0.89 eV in PBEsol. Its other charges were started only there, and on another site its levels may differ. Of the six sites that O has, only three were calculated.", "VASP then ran HSE06 on two of the defect's structures and on the perfect cell, with the atoms held. Those are the states that were stable in r²SCAN or might become so, and the hybrid hasn't tested any other charge. The valence-band top is the perfect cell's highest level, moved by r²SCAN's step from its k-point to the true top, and the gap of 4.4 eV is HSE06's by our DFT code. These values leave out spin–orbit coupling, which narrows the ground state's gap by 0.03 eV.", "A carrier is widely spread in the hybrid. In so small a cell its exchange with itself and the size correction then make its level too deep, so that isn't settled. In our tests such acceptors came out 0.15 to 0.35 eV deeper than measured.", "As the Fermi level rises through the gap, the defect's charge goes from 0 to −1. (0/−1) isn't settled, and came out 0.37 eV above the valence-band top and 4.05 eV below the conduction-band bottom. No positive state was found to be stable in the gap (but no starting structure put a second hole into the first one's distortion).", "Counting from the valence-band top, the study from r²SCAN's energies, in the same gap, has (0/−1) at 0.51 eV. That study's energy at a charge of 0 isn't plain r²SCAN's, whose self-interaction tends to spread a carrier. The trapped hole's energy is taken from its orbital, as calculated in the same structure without that carrier.", "At a charge of −1, it has 4 Hf at 2.04 to 2.21 Å, where O had 4 Hf at 2.08 to 2.29 Å. At a charge of 0, with one unpaired electron and 50% of the atoms' spin on two N, it has 4 Hf at 2.05 to 2.21 Å, where O had 4 Hf at 2.08 to 2.29 Å.", "At a charge of 0 a carrier has a wide orbital, which in so small a cell gains up to 0.12 eV too much by exchange with itself, so it may be bound that much less. With self-interaction taken out, the study in r²SCAN traps a hole 0.51 eV from the valence-band top, at a charge of 0. Methods can differ by half an eV or more on such a carrier, even on one structure.", "HSE06 often makes so wide a gap too narrow, by a few tenths of an eV or, in the widest, by over 2 eV, so levels may lie further from one edge or both than is given, and one just inside the true gap may be missed.", "The remaining notes are on the crystal's structure and ground state.", "The crystal lies 20 meV per atom above another structure of this formula, one from our own calculations in space group Cmc2_1."]}, "run_times": {"this_property": ["Our DFT code, r²SCAN single point (16 atoms, 48 k-points): 20 s on 4 vCPUs (AMD EPYC).", "Our DFT code, HSE06 single point with band energies (16 atoms, 24 k-points, bands at 3 k-points): 87 s on 16 vCPUs (AMD EPYC).", "Our DFT code, r²SCAN single point with band energies (16 atoms, 98 k-points, bands at 4 k-points): 25 s on 4 vCPUs (AMD EPYC).", "Our DFT code, r²SCAN DFPT Γ-point phonons, permittivity and Born charges with their ground state (16 atoms, 48 k-points, further k-points of its own for the field's response): 89 s on 16 vCPUs (AMD EPYC).", "pydefect, finite-size charge corrections, 16 runs: 2 to 3 s each on 4 vCPUs, summing to 36 s.", "Its runs, timed or not, include those on the perfect crystal, and the semilocal search for the defect's structures."]}}